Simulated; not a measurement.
{"formula": "Gd2PbAt2", "space_group": "P-3m1", "property": "refractive index and optical absorption", "method": {"name": "r²SCAN+rVV10 by independent particles, moved to HSE06's gap, without excitons, local fields, phonons or spin–orbit coupling", "program": "dft", "known_error": "In our test on PbTe, whose gap spin–orbit coupling nearly closes, this method falsely made it a solar cell of 28% efficiency."}, "notes": ["Spin–orbit coupling, which is left out, may change the gap and this spectrum.", "The onsets share the error of HSE06's gap. In our tests on ten halides of Tl or Pb, HSE06 without spin–orbit coupling missed the measured gap by 0.3 eV on average, either way.", "The remaining notes are on the crystal's structure and ground state.", "Nearly all the compounds of At from which the hull is built are copies of like elements' compounds, so a missing competing phase is likelier than usual.", "Spin–orbit coupling, left out unless a result names it, is strong in At. In our r²SCAN tests it raised four astatides' formation energies by 0.2 eV per At atom, lowered KAtF₄'s by as much, and narrowed the astatides' gaps by up to 0.9 eV.", "Without spin–orbit coupling, the gap in r²SCAN+rVV10 of a compound of Pb, Bi or Po can be far wider than the real one, as it is in PbTe and Bi₂Te₃.", "With spin–orbit coupling a gap in r²SCAN+rVV10 is usually too narrow, so it needn't be nearer the real one than the gap without.", "r²SCAN+rVV10 can choose the wrong magnetic order, or give one to a crystal that really has none."], "caution": "Some of these results are doubtful; see the notes after them.", "values": {"refractive_index_at_long_wavelengths": 3.59, "electronic_permittivity": 12.9, "refractive_index_at_589_nm": 2.38, "refractive_index_at_589_nm_by_polarisation": {"across c": 1.84, "along c": 3.24}, "birefringence_at_long_wavelengths": 0.827, "birefringence_at_589_nm": 1.4, "abbe_number": null, "onset_of_direct_absorption_at_1_per_μm_eV": 0.83, "onset_above_band_gap_eV": 0.5, "onset_of_direct_absorption_at_10_per_μm_eV": 0.9, "direct_absorption_at_589_nm_per_μm": 20, "efficiency_of_an_ideal_solar_cell_0.5_μm_thick_by_direct_absorption_percent": 4.7}, "structure": {"cell": {"a": 4.461, "c": 10.98}, "sites": [["Gd", "2d", "1/3", "2/3", 0.1556], ["Pb", "1a", 0, 0, 0], ["At", "2d", "1/3", "2/3", 0.6583]], "relaxed_in": "r²SCAN+rVV10", "starting_structure": "a guess, made by putting other elements into another crystal's structure, with its cell estimated from like compounds, by learned potentials and a fit to DFT's volumes"}, "ground_state": {"method": "r²SCAN+rVV10", "program": "dft", "energy_above_hull_meV_per_atom": 0, "magnetic_order": "antiferromagnetic"}, "notes_on_the_results": {"notes": ["Spin–orbit coupling takes much of r²SCAN+rVV10's gap, so this spectrum, which lacks it, may be far from the real one.", "Every transition is moved up by 0.17 eV, which makes the least direct gap 0.83 eV, as in HSE06. The band gap in HSE06 is 0.33 eV, and without phonons nothing is absorbed between the two.", "The transition across r²SCAN+rVV10's least direct gap, at M, is allowed: its Kane energy 2|p|²/m is 1.27 eV, as a mean over polarisations (1.9 across c and 0.00 along c).", "Some polarisation reaches 1 per μm at 0.83 eV, and at 1.40 eV all of them do, a spread of 0.56 eV. By axis, it is first reached at 0.83 eV across c and 1.40 eV along c.", "Up to 8 eV, the mean ε₂, smoothed by 0.1 eV, has peaks of 13 at 1.0 eV, 8.0 at 1.8 eV, 8.2 at 4.1 eV and 10 at 5.6 eV.", "Light of 589 nm lies above the direct gap, so the index there is the real part of a complex one, which we haven't tested and which can change fast with the wavelength. The mean index rises by 0.0688 from 656 to 486 nm, for an Abbe number of 20.1, which doesn't count, since the crystal absorbs at or near those wavelengths.", "Sunlight (AM1.5G) offers 68.4 mA/cm² above the band gap of 0.33 eV, of which a film 500 nm thick on a mirror, with no reflection at its front, absorbs 52.7 by direct transitions. With only the radiative loss of a perfect absorber with that gap, a film's efficiency would be 4.7%.", "In a magnet one shift for all transitions is crude, and those within an ion's own shell, which colour many such crystals, are missing. Local fields would lower the index and the absorption most for light polarised perpendicular to its layers. In our tests on four layered semiconductors, that index less the one within the layers was 0.2 to 0.6 too high, so a large birefringence may be half the real one, and a small one many times too small or of the wrong sign. With Pb and At, spin–orbit coupling could lower the edge by anything from almost nothing to about 1.2 eV, and no value from this spectrum is corrected for that. If p, d or f levels of Pb and At form a band edge, spin–orbit coupling mixes them, which can shrink the spread between polarisations. r²SCAN+rVV10 misplaces the f levels of Gd, so the transitions from or to them are unreliable."]}, "run_times": {"this_property": ["HSE06 single point with band energies, 3 runs (5 atoms, 50 k-points, spin-polarised): from 44 s (bands at 2 k-points) to 88 s (bands at 7 k-points) on 16 vCPUs, summing to 3.3 min.", "PBEsol+U single point, 2 runs (5 atoms, 36 k-points, spin-polarised): 6 to 11 s each on 4 vCPUs.", "PBEsol+U search for the lowest filling of the orbitals (5 atoms, 36 k-points, spin-polarised, light settings): 7 s on 4 vCPUs (AMD EPYC).", "r²SCAN+rVV10 single point with independent-particle optics, 2 runs (5 atoms, 243 k-points, spin-polarised): 59 s (1 k-point for the optics, 34 empty bands) and 16 min (57 empty bands, k·p interpolation between the k-points) on 4 vCPUs (AMD EPYC).", "Together these used 2.0 vCPU-hours."]}}